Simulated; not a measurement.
{"material": "amorphous Si₅₂B₄₈ oxynitride with 21% N", "family": "silicate glasses and oxynitrides", "design": {"base": "B", "second": "Si", "second_percent": 52, "third": null, "third_percent": 0, "fourth": null, "fourth_percent": 0, "nitrogen": 21}, "nominal_atomic_percent": {"B": 18.51, "N": 12.9, "O": 48.53, "Si": 20.06}, "method": "One cell of this glass, which learned potentials quenched from the melt and DFT then relaxed. One cell's values scatter about the glass's. Springs kept the hot anions from pairing. So fast a quench leaves more disorder than a real glass has, and the composition may really crystallise or unmix. VASP then calculated the cells in r²SCAN+rVV10 at one k-point, without spin. A learned potential proposes how the ions follow a strain or a field, and directions in which it slides are pinned. That can leave one cell's modulus a fifth too high. The moduli are Voigt's averages, an upper bound. Neighbours are counted within 1.32 times the cation's usual distance to its three nearest anions, and their means are over the cations. The mean bond length averages each kind of bond's median. The formation energy is from the elements' crystals and molecules, with no correction. The electrons' responses are plain r²SCAN's. The spectrum is of independent electrons on a finer mesh, with the empty bands raised by HSE06's shift. Tauc's line is fitted where α is 30,000 to 200,000 per cm, and no gap is given where it ends well below the cells' lowest transitions. The index is at 633 nm, from ε∞ in a finite field, with that spectrum's dispersion.", "check_against_measurements": {"summary": "Against measurements on dense films and bulk glasses of oxides and oxynitrides, this method's mean error, and its root-mean-square error in a change, were: density 1% low and 5% (45 cases); Young's modulus 18% low and 21% (29 cases); index 1% high and 3% (34 cases); dielectric constant κ 3% low and 37% (76 cases); Tauc gap 13% low and 23% (31 cases, and 1 with no value). Over amorphous materials of all sorts, they were 1% high and 2% for 50 bond lengths, and 1% high and 13% for 53 coordination numbers. No formation energy or thermal conductivity was compared.", "properties": {"density": {"bar": "met", "least_change_taken_as_resolved": "12%"}, "Young's modulus": {"bar": "missed, with an error in a change of 21% (23% among films), against a bar of 11% and 64% for predicting no change", "least_change_taken_as_resolved": "26%"}, "refractive index": {"bar": "missed, with an error in a change of 4.1% among films, against a bar of 3.5% and 19% for predicting no change", "least_change_taken_as_resolved": "7%"}, "dielectric constant κ": {"bar": "missed, with an error in a change of 37% (45% among films), against a bar of 15% and 90% for predicting no change", "least_change_taken_as_resolved": "57%"}, "Tauc gap": {"bar": "missed, with an error in a change of 23%, against a bar of 9% and 39% for predicting no change", "least_change_taken_as_resolved": "26%"}, "mean bond length": {"bar": "missed, with an error in a change of 2.7% among films, against a bar of 2% and 22% for predicting no change", "least_change_taken_as_resolved": "4%"}, "mean coordination number": {"bar": "missed, with an error in a change of 13% (15% among films), against a bar of 10% and 69% for predicting no change", "least_change_taken_as_resolved": "17%"}}}, "caution": "Some of these results are doubtful; see the notes after them.", "atoms_in_the_cell": {"B": 19, "N": 13, "O": 49, "Si": 20}, "density_g_per_cm3": 2.092, "youngs_modulus_gpa": 54.689, "mean_coordination": 3.462, "mean_bond_length_angstrom": 1.545, "formation_energy_ev_per_atom": -2.299, "bulk_modulus_gpa": 37.498, "shear_modulus_gpa": 21.755, "failures": [], "structure_from_the_learned_potential": {"cubic_cell_side_angstrom": 11.087, "positions_angstrom": {"B": [[10.759, 7.569, 5.293], [0.899, 1.929, 8.261], [2.332, 3.433, 0.935], [1.547, 4.447, 7.792], [2.456, 6.249, 3.61], [0.873, 5.53, 5.364], [8.088, 0.677, 9.16], [4.902, 6.814, 7.378], [1.582, 4.02, 3.423], [1.728, 6.346, 7.624], [8.375, 10.107, 2.831], [8.437, 5.84, 2.14], [5.602, 4.471, 7.327], [7.18, 2.826, 6.196], [9.716, 1.771, 10.785], [4.378, 2.563, 7.888], [6.966, 6.76, 3.843], [8.486, 8.228, 9.801], [7.939, 3.966, 8.181]], "N": [[6.771, 1.079, 9.637], [4.546, 7.968, 6.725], [1.598, 0.947, 9.138], [2.384, 3.448, 2.377], [1.546, 5.289, 6.594], [1.659, 5.505, 8.807], [10.854, 8.823, 5.223], [4.503, 3.548, 6.878], [11.031, 0.567, 5.041], [1.448, 5.276, 4.01], [8.385, 0.077, 1.819], [5.366, 5.738, 7.874], [6.955, 3.936, 7.112]], "O": [[6.831, 7.351, 5.067], [1.548, 3.124, 7.999], [9.574, 6.312, 1.557], [4.903, 2.886, 9.126], [7.644, 4.95, 1.467], [4.888, 8.987, 4.295], [2.139, 4.581, 0.236], [6.041, 10.323, 0.399], [2.454, 2.219, 0.319], [5.245, 4.136, 2.275], [10.329, 3.223, 5.5], [0.656, 6.892, 11.072], [2.719, 9.543, 5.515], [8.016, 8.299, 8.518], [9.258, 1.151, 9.668], [3.822, 1.339, 7.62], [10.772, 1.737, 7.7], [8.168, 6.3, 3.412], [6.076, 3.006, 0.331], [8.281, 2.017, 6.404], [2.764, 9.334, 2.683], [8.956, 10.114, 4.019], [5.844, 6.581, 3.074], [3.01, 9.938, 8.048], [8.294, 9.269, 10.708], [3.364, 5.982, 2.629], [2.604, 7.361, 4.364], [9.175, 7.114, 10.154], [0.23, 10.083, 2.833], [7.499, 3.774, 9.456], [10.785, 6.266, 5.394], [1.974, 7.655, 7.454], [6.725, 9.501, 6.396], [10.651, 4.868, 10.554], [6.284, 2.573, 5.195], [9.918, 2.154, 3.043], [1.585, 10.804, 0.62], [1.228, 2.808, 4.183], [3.818, 2.213, 4.441], [8.883, 2.373, 0.586], [2.331, 0.667, 2.896], [9.281, 3.893, 7.898], [5.89, 9.756, 8.878], [7.367, 2.567, 2.593], [8.2, 10.851, 8.153], [11.035, 1.735, 0.014], [4.093, 0.206, 9.995], [4.658, 4.759, 4.631], [7.646, 9.043, 2.26]], "Si": [[2.598, 2.101, 3.421], [1.657, 10.443, 2.209], [5.657, 10.892, 10.009], [4.78, 5.386, 3.135], [7.54, 9.956, 0.888], [10.583, 10.232, 4.358], [6.653, 3.675, 1.658], [1.408, 1.1, 10.84], [7.207, 9.594, 7.934], [8.674, 1.744, 2.075], [3.008, 8.8, 6.932], [6.33, 2.716, 9.885], [3.26, 8.852, 4.138], [10.755, 2.027, 4.445], [5.779, 8.482, 5.567], [10.171, 6.336, 0.059], [1.127, 5.438, 10.416], [3.124, 0.321, 8.679], [4.786, 3.241, 5.239], [9.708, 2.679, 6.893]]}}, "structure_relaxed_by_dft": {"cubic_cell_side_angstrom": 11.122, "positions_angstrom": {"B": [[10.821, 7.629, 5.287], [0.913, 1.936, 8.286], [2.329, 3.435, 0.929], [1.572, 4.452, 7.813], [2.47, 6.248, 3.61], [0.894, 5.543, 5.366], [8.102, 0.7, 9.188], [4.91, 6.828, 7.406], [1.587, 4.024, 3.418], [1.717, 6.356, 7.638], [8.416, 10.138, 2.845], [8.468, 5.848, 2.155], [5.608, 4.488, 7.352], [7.198, 2.866, 6.21], [9.749, 1.781, 10.811], [4.383, 2.572, 7.913], [6.988, 6.779, 3.86], [8.517, 8.275, 9.845], [7.952, 3.984, 8.199]], "N": [[6.785, 1.093, 9.679], [4.559, 7.988, 6.751], [1.606, 0.937, 9.164], [2.383, 3.437, 2.373], [1.537, 5.293, 6.613], [1.673, 5.522, 8.827], [10.923, 8.889, 5.269], [4.51, 3.558, 6.907], [11.057, 0.583, 5.072], [1.463, 5.275, 4.011], [8.428, 0.075, 1.825], [5.36, 5.747, 7.908], [6.964, 3.964, 7.135]], "O": [[6.838, 7.362, 5.091], [1.572, 3.129, 8.047], [9.606, 6.307, 1.551], [4.917, 2.892, 9.155], [7.676, 4.943, 1.502], [4.902, 9.003, 4.321], [2.109, 4.581, 0.232], [6.062, 10.37, 0.405], [2.451, 2.221, 0.308], [5.281, 4.129, 2.321], [10.364, 3.243, 5.512], [0.653, 6.899, 11.098], [2.724, 9.552, 5.528], [8.046, 8.346, 8.557], [9.275, 1.182, 9.686], [3.83, 1.339, 7.649], [10.812, 1.773, 7.723], [8.197, 6.333, 3.42], [6.091, 3.04, 0.331], [8.304, 2.052, 6.408], [2.77, 9.352, 2.7], [9.005, 10.14, 4.029], [5.864, 6.587, 3.09], [3.027, 9.962, 8.061], [8.31, 9.313, 10.748], [3.382, 5.973, 2.631], [2.623, 7.362, 4.365], [9.206, 7.162, 10.206], [0.245, 10.133, 2.858], [7.518, 3.772, 9.476], [10.867, 6.325, 5.383], [1.977, 7.668, 7.459], [6.743, 9.525, 6.422], [10.671, 4.884, 10.558], [6.293, 2.616, 5.205], [9.949, 2.166, 3.059], [1.596, 10.842, 0.636], [1.223, 2.805, 4.185], [3.811, 2.245, 4.462], [8.927, 2.376, 0.595], [2.365, 0.654, 2.924], [9.297, 3.906, 7.912], [5.919, 9.801, 8.908], [7.392, 2.55, 2.59], [8.208, 10.905, 8.18], [11.071, 1.721, 0.004], [4.101, 0.194, 10.018], [4.659, 4.786, 4.658], [7.659, 9.08, 2.273]], "Si": [[2.601, 2.1, 3.43], [1.674, 10.476, 2.227], [5.673, 10.935, 10.044], [4.799, 5.393, 3.154], [7.562, 9.999, 0.9], [10.629, 10.274, 4.386], [6.677, 3.672, 1.673], [1.414, 1.093, 10.868], [7.234, 9.635, 7.96], [8.713, 1.743, 2.082], [3.011, 8.814, 6.952], [6.34, 2.73, 9.919], [3.272, 8.859, 4.154], [10.789, 2.039, 4.462], [5.793, 8.5, 5.597], [10.202, 6.35, 0.05], [1.124, 5.448, 10.424], [3.13, 0.311, 8.699], [4.785, 3.266, 5.266], [9.739, 2.697, 6.909]]}}, "notes_on_the_results": {"known_limit": "Over the 6 cells of amorphous Si₅₂B₄₈ oxynitride with 21% N, 17 of the 112 B atoms have only two neighbours. The learned potential's fast quench often leaves such atoms, so boron's coordination here, and the properties that depend on it, needn't be a real glass's."}, "run_times": ["melt and quench on the learned potential PET-MAD-S 1.6 (with VASP's single points, to correct its pressure), 6 runs (99 to 101 atoms): 6,004 to 6,254 s each on 4 vCPUs (AMD EPYC).", "r²SCAN+rVV10 relaxation in VASP, 6 runs (99 to 101 atoms): 400 to 600 s each on 16 vCPUs (AMD EPYC).", "r²SCAN response to a field in VASP, 4 runs (99 to 101 atoms): 588 to 1,836 s each on 16 vCPUs (AMD EPYC, Intel Xeon).", "r²SCAN response to a field in VASP (again, by damped steps, as the Born charges had missed their sum rule), 3 runs (101 atoms): 1,194 to 2,516 s each on 16 vCPUs (AMD EPYC).", "r²SCAN+rVV10 force constants in VASP, 4 runs (99 to 101 atoms): 458 to 644 s each on 16 vCPUs (AMD EPYC).", "r²SCAN+rVV10 elastic constants in VASP, 6 runs (99 to 101 atoms): 647 to 1,406 s each on 16 vCPUs (AMD EPYC, Intel Xeon).", "HSE06 levels in VASP, 4 runs (99 to 101 atoms): 114 to 175 s each on 16 vCPUs (AMD EPYC, Intel Xeon).", "r²SCAN optical spectrum in VASP, 4 runs (99 to 101 atoms): 310 to 719 s each on 16 vCPUs (AMD EPYC, Intel Xeon)."]}